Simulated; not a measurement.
{"formula": "Bi3Te2S", "space_group": "P-3m1", "property": "vacancy", "of": {"defect": "Bi vacancy", "charge": 0}, "method": {"name": "r²SCAN+rVV10 supercell, relaxed in a fixed cell", "program": "dft", "known_error": "In 25 pure metals the vacancy's energy was 0.3 eV from the measured one on average and up to 1.1 eV off; no alloy or metallic compound was checked, and of magnetic compounds only two oxides, whose O vacancies were 0.3 and 0.9 eV too high."}, "notes": ["An element's sites are numbered in the order in which the structure lists them.", "The values leave out spin–orbit coupling.", "The remaining notes are on the crystal's structure and ground state.", "The ground state's two gaps alone don't show whether spin–orbit coupling has inverted the bands."], "caution": "The crystal's structure or ground state is in some doubt; see the notes after the results.", "structure": {"cell": {"a": 4.317, "c": 24.045}, "sites": [["Bi", "2c", 0, 0, 0.1038], ["Bi", "2d", "1/3", "2/3", 0.2764], ["Bi", "2d", "1/3", "2/3", 0.5354], ["Te", "2c", 0, 0, 0.3502], ["Te", "2d", "1/3", "2/3", 0.8092], ["S", "2d", "1/3", "2/3", 0.0529]], "relaxed_in": "r²SCAN+rVV10", "starting_structure": "a calculated one from the Materials Project"}, "values": {"formation_energy_with_its_atom_put_in_its_element_eV": null, "element_as": null, "change_of_net_moment_muB": null}, "ground_state": {"method": "r²SCAN+rVV10", "program": "dft", "energy_above_hull_meV_per_atom": 53, "magnetic_order": "none"}, "notes_on_the_results": {"notes": ["Its energy isn't settled. The electrons or holes that it frees crowd the bands of so small a supercell, which can make its energy far too high. In a supercell of 84 atoms that repeats every 11.4 Å, the calculation gave 1.01 eV for the vacancy on Bi2, against rhombohedral Bi (space group R-3m). A lone vacancy's energy in this crystal may be very different, so nothing here counts as a value. A learned potential (PET-OMat) gave DFT its first guess.", "The remaining notes are on the crystal's structure and ground state.", "Another structure of this formula, one built by analogy with a form of Bi₃Te₂Se, in space group P-3m1 too but with its atoms arranged differently, lies 48 meV per atom below the crystal.", "The ground state's bands, in r²SCAN+rVV10, touch or overlap only slightly, and that functional can close a real gap."]}, "run_times": {"this_property": ["The learned potential PET-OMat, relaxations of a supercell with a vacancy (83 atoms, 3 defect positions): 75 s on 16 vCPUs (AMD EPYC).", "r²SCAN+rVV10 relaxation in a fixed cell, 5 runs (4 k-points): from 71 s (84 atoms, 7 steps) to 2.4 min (83 atoms, 12 steps) on 16 vCPUs (AMD EPYC), summing to 8.3 min.", "r²SCAN+rVV10 single point, 13 runs: from 24 s (12 atoms, 168 k-points) to 3.5 min (83 atoms, 24 k-points) on 16 vCPUs (AMD EPYC), summing to 20 min.", "r²SCAN+rVV10 single point (12 atoms, 28 k-points): 11 s on 4 vCPUs (AMD EPYC).", "Together these used 7.9 vCPU-hours.", "Its runs, timed or not, include those on the perfect crystal, but not any shared ones behind its element's energy."]}}